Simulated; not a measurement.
{"formula": "YPd2Ge", "space_group": "Pnma", "property": "relaxed structure and formation energy", "method": {"name": "r²SCAN", "program": "dft", "known_error": "On alloys and other crystals with few anions or none in our tests, it missed measured formation enthalpies by 0.05 eV per atom and volumes by 1.5% on average. Its competing phases and elements may have used one too. Put on one zero, their energies agreed within 0.13 meV per atom in nine of ten, but about one magnetic run in fifty ended in another state."}, "notes": ["A learned potential took the relaxation's first steps, and DFT finished it. No distortion of lower symmetry was looked for, except any that an order of spins or orbitals brings, so the crystal may be unstable against one.", "The hull is built from a list of measured and predicted phases of these elements, in the same method. Most of those were relaxed by a learned potential and then loosely by DFT, which in a few left the potential's cell as it was.", "In our tests the cohesive energies of 22 transition metals missed by 0.4 eV per atom on average, and a compound carries its elements' errors in proportion.", "The states at the Fermi level are averaged over about 0.1 eV.", "Our list of phases has no other structure of this formula, so none was compared."], "values": {"formation_energy_eV_per_atom": -0.938, "energy_above_hull_meV_per_atom": 0, "cohesive_energy_eV_per_atom": 4.99, "band_gap_eV": 0.0, "states_at_fermi_level_per_eV_per_atom": 0.34, "unenhanced_sommerfeld_coefficient_mJ_per_K2_per_mol_of_atoms": 0.79, "density_g_per_cm3": 8.53, "volume_Å3_per_atom": 18.22, "magnetic_order": "none", "dimensions_of_bonding": 3, "is_polar": false, "nearest_neighbours_Å": {"Pd–Ge": 2.52, "Y–Ge": 3.0}, "neighbours": {"Y": "3 Ge (1 at 3.00, 1 at 3.01 and 1 at 3.05 Å) and 8 Pd at 3.03 to 3.21 Å", "Pd": "3 Ge (1 at 2.52, 1 at 2.54 and 1 at 2.65 Å), 4 Pd (1 at 2.80, 1 at 2.94 and 2 at 3.06 Å) and 4 Y at 3.03 to 3.21 Å", "Ge": "6 Pd (2 at 2.52, 2 at 2.54 and 2 at 2.65 Å) and 3 Y (1 at 3.00, 1 at 3.01 and 1 at 3.05 Å)"}, "shortest_distances_of_other_pairs_Å": {"Y–Y": 3.88, "Ge–Ge": 3.88}, "lowest_mixture_of_other_formulas": [{"formula": "Y3Pd7Ge4", "space_group": "C2/m", "share_of_atoms": 0.583, "formation_energy_eV_per_atom": -0.879, "structure_is_from": "Alexandria"}, {"formula": "YPdGe", "space_group": "Pmmn", "share_of_atoms": 0.25, "formation_energy_eV_per_atom": -1.053, "structure_is_by_analogy": true}, {"formula": "YPd3", "space_group": "Pm-3m", "share_of_atoms": 0.167, "formation_energy_eV_per_atom": -0.883, "structure_is_from": "the Materials Project"}], "energy_above_that_mixture_meV_per_atom": -14}, "structure": {"cell": {"a": 7.395, "b": 7.067, "c": 5.577}, "sites": [["Y", "4c", 0.0295, 0.25, 0.1457], ["Pd", "8d", 0.1808, 0.0519, 0.5881], ["Ge", "4c", 0.3791, 0.25, 0.8551]], "relaxed_in": "r²SCAN", "before_relaxation": {"source": "a calculated one from the Materials Project", "space_group": "Pnma", "cell": {"a": 7.389, "b": 7.076, "c": 5.579}, "sites": [["Y", "4c", 0.0292, 0.25, 0.1454], ["Pd", "8d", 0.1807, 0.0519, 0.5887], ["Ge", "4c", 0.3787, 0.25, 0.856]]}}, "notes_on_the_results": {"notes": ["The formation energy is relative to hcp Y (ferromagnetic in r²SCAN, unlike the real metal; the moments lower it by about 40 meV per atom), fcc Pd (ferromagnetic in r²SCAN, unlike the real metal; the moments lower it by about 10 meV per atom) and diamond Ge.", "The relaxed crystal is itself among the listed phases, one from the Materials Project, and the Materials Project or the COD lists a sample in its space group.", "No lower state came from starting with parallel or opposed spins."]}, "run_times": {"relaxation_and_ground_state": ["r²SCAN single point, 3 runs (16 atoms): from 18 s (120 k-points, light settings) to 23 s (36 k-points, spin-polarised) on 4 vCPUs (AMD EPYC), summing to 59 s.", "r²SCAN single point, 9 runs: from 9 s (16 atoms, 120 k-points, spin-polarised, light settings) to 32 s (32 atoms, 64 k-points, spin-polarised, light settings) on 16 vCPUs (AMD EPYC), summing to 2.7 min.", "r²SCAN relaxation (16 atoms, 144 k-points, 6 steps): 18 s on 16 vCPUs (AMD EPYC).", "r²SCAN single point with band energies (16 atoms, 160 k-points, bands at 170 k-points): 18 s on 16 vCPUs (AMD EPYC).", "Together these used 57 vCPU-minutes."]}}